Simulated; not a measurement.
{"material": "amorphous Al₈₀P₂₀ oxide", "family": "silicate glasses and oxynitrides", "design": {"base": "Al", "second": "P", "second_percent": 20, "third": null, "third_percent": 0, "fourth": null, "fourth_percent": 0, "nitrogen": 0}, "nominal_atomic_percent": {"Al": 29.63, "O": 62.96, "P": 7.41}, "method": "One cell of this glass, which learned potentials quenched from the melt and DFT then relaxed. One cell's values scatter about the glass's. Springs kept the hot anions from pairing. So fast a quench leaves more disorder than a real glass has, and the composition may really crystallise or unmix. VASP then calculated the cells in r²SCAN+rVV10 at one k-point, without spin. A cell counts as relaxed if no force is over 0.15 eV/Å. A learned potential proposes how the ions follow a strain or a field, and directions in which it slides are pinned. That can leave one cell's modulus a fifth too high. The moduli are Voigt's averages, an upper bound. Neighbours are counted within 1.32 times the cation's usual distance to its three nearest anions, and their means are over the cations. The mean bond length averages each kind of bond's median. The formation energy is from the elements' crystals and molecules, whose runs had their own cutoff and k-meshes, with no correction. The electrons' responses are plain r²SCAN's. The spectrum is of independent electrons on a finer mesh, with the empty bands raised by HSE06's shift. Tauc's line is fitted where α is 30,000 to 200,000 per cm, and no gap is given where it ends well below the cells' lowest transitions. The index is at 633 nm, from ε∞ in a finite field, with that spectrum's dispersion.", "check_against_measurements": {"summary": "Against measurements on dense films and bulk glasses of oxides and oxynitrides, this method's mean error, and its root-mean-square error in a change, were: density 1% low and 5% (45 cases); Young's modulus 18% low and 21% (29 cases); index 1% high and 3% (34 cases); dielectric constant κ 3% low and 37% (76 cases); Tauc gap 13% low and 23% (31 cases, and 1 with no value). Over amorphous materials of all sorts, they were 1% high and 2% for 50 bond lengths, and 1% high and 13% for 53 coordination numbers. No formation energy or thermal conductivity was compared.", "properties": {"density": {"bar": "met", "least_change_taken_as_resolved": "12%"}, "Young's modulus": {"bar": "missed, with an error in a change of 21% (23% among films), against a bar of 11% and 64% for predicting no change", "least_change_taken_as_resolved": "26%"}, "refractive index": {"bar": "missed, with an error in a change of 4.1% among films, against a bar of 3.5% and 19% for predicting no change", "least_change_taken_as_resolved": "7%"}, "dielectric constant κ": {"bar": "missed, with an error in a change of 37% (45% among films), against a bar of 15% and 90% for predicting no change", "least_change_taken_as_resolved": "45%"}, "Tauc gap": {"bar": "missed, with an error in a change of 23%, against a bar of 9% and 39% for predicting no change", "least_change_taken_as_resolved": "26%"}, "mean bond length": {"bar": "missed, with an error in a change of 2.7% among films, against a bar of 2% and 22% for predicting no change", "least_change_taken_as_resolved": "4%"}, "mean coordination number": {"bar": "missed, with an error in a change of 13% (15% among films), against a bar of 10% and 69% for predicting no change", "least_change_taken_as_resolved": "17%"}}}, "atoms_in_the_cell": {"Al": 29, "O": 61, "P": 7}, "density_g_per_cm3": 2.787, "youngs_modulus_gpa": 95.997, "mean_coordination": 4.25, "mean_bond_length_angstrom": 1.735, "formation_energy_ev_per_atom": -3.019, "bulk_modulus_gpa": 68.982, "shear_modulus_gpa": 37.852, "failures": [], "structure_from_the_learned_potential": {"cubic_cell_side_angstrom": 10.535, "positions_angstrom": {"Al": [[1.811, 0.972, 0.985], [0.615, 3.508, 4.832], [7.909, 1.942, 6.998], [4.883, 0.969, 0.013], [3.988, 2.715, 2.09], [6.34, 4.037, 3.652], [9.79, 0.003, 1.152], [1.213, 1.039, 3.614], [5.415, 9.755, 4.581], [0.795, 4.205, 8.181], [10.029, 4.787, 0.578], [7.204, 6.097, 10.158], [9.282, 6.647, 7.806], [5.237, 4.108, 9.934], [0.894, 1.061, 6.833], [2.477, 4.861, 0.133], [9.003, 2.649, 2.769], [4.436, 5.871, 7.201], [10.074, 1.889, 9.188], [7.928, 10.216, 5.087], [4.979, 2.644, 7.693], [3.504, 4.85, 3.996], [8.174, 5.648, 2.185], [5.824, 8.827, 7.359], [2.047, 5.782, 5.887], [4.359, 7.29, 10.51], [8.195, 3.93, 8.879], [6.873, 1.151, 2.359], [1.745, 6.972, 8.797]], "O": [[1.81, 4.677, 4.197], [5.394, 5.942, 10.229], [9.888, 3.837, 9.572], [6.556, 5.242, 2.463], [0.546, 2.433, 7.859], [10.411, 0.139, 8.116], [0.269, 1.354, 0.137], [2.769, 6.65, 10.225], [8.767, 0.943, 5.89], [2.226, 4.226, 9.108], [4.891, 8.197, 3.986], [2.733, 6.514, 7.438], [8.426, 3.776, 6.987], [8.551, 1.195, 1.737], [4.544, 10.055, 7.456], [1.268, 1.845, 5.302], [7.005, 4.735, 5.163], [7.302, 2.6, 3.352], [6.993, 9.445, 8.556], [9.07, 9.016, 4.549], [6.255, 2.09, 6.708], [1.234, 9.877, 4.501], [9.627, 9.581, 10.156], [8.367, 2.044, 8.707], [5.524, 7.168, 7.257], [7.104, 7.92, 0.038], [2.623, 8.46, 3.032], [5.152, 2.286, 9.431], [8.023, 5.785, 8.614], [6.566, 9.403, 5.86], [4.599, 3.579, 3.527], [2.18, 10.391, 6.872], [1.128, 8.629, 9.005], [3.601, 1.825, 6.979], [3.732, 6.209, 2.914], [6.276, 10.348, 0.263], [8.573, 6.952, 3.278], [9.428, 8.384, 7.923], [8.915, 6.114, 6.152], [4.91, 4.387, 8.089], [4.937, 8.655, 9.576], [6.723, 10.511, 3.668], [4.02, 0.139, 5.11], [1.692, 7.44, 5.166], [3.897, 3.915, 0.749], [0.284, 7.903, 3.189], [8.969, 9.136, 2.044], [7.012, 4.143, 10.148], [1.088, 4.972, 1.09], [0.026, 2.352, 3.4], [0.781, 0.028, 2.105], [5.331, 1.656, 1.642], [9.139, 4.168, 1.985], [3.22, 0.594, 0.113], [9.379, 4.094, 4.733], [0.898, 4.538, 6.423], [8.755, 6.083, 0.578], [3.828, 5.359, 5.607], [2.513, 1.825, 2.471], [0.269, 6.04, 8.467], [4.502, 8.104, 1.531]], "P": [[8.417, 4.739, 5.731], [4.0, 7.684, 2.88], [1.446, 8.455, 4.083], [9.27, 8.285, 3.234], [3.598, 0.337, 6.605], [6.406, 9.086, 9.917], [10.289, 9.287, 8.82]]}}, "structure_relaxed_by_dft": {"cubic_cell_side_angstrom": 10.558, "positions_angstrom": {"Al": [[1.81, 0.984, 0.998], [0.614, 3.515, 4.848], [7.919, 1.947, 7.02], [4.896, 0.976, 0.014], [4.001, 2.72, 2.092], [6.359, 4.047, 3.661], [9.812, 10.556, 1.15], [1.213, 1.042, 3.636], [5.424, 9.788, 4.585], [0.805, 4.208, 8.197], [10.047, 4.8, 0.57], [7.218, 6.111, 10.181], [9.304, 6.662, 7.827], [5.247, 4.119, 9.955], [0.908, 1.064, 6.864], [2.481, 4.861, 0.133], [9.033, 2.653, 2.762], [4.435, 5.882, 7.217], [10.093, 1.9, 9.213], [7.934, 10.247, 5.097], [4.982, 2.657, 7.717], [3.514, 4.851, 4.013], [8.205, 5.656, 2.199], [5.832, 8.846, 7.365], [2.045, 5.792, 5.897], [4.359, 7.294, 10.517], [8.212, 3.942, 8.895], [6.892, 1.167, 2.368], [1.745, 6.986, 8.816]], "O": [[1.818, 4.676, 4.21], [5.406, 5.952, 10.248], [9.908, 3.848, 9.589], [6.585, 5.251, 2.472], [0.547, 2.437, 7.884], [10.44, 0.131, 8.13], [0.269, 1.351, 0.132], [2.77, 6.647, 10.239], [8.771, 0.945, 5.909], [2.23, 4.218, 9.136], [4.91, 8.242, 3.961], [2.731, 6.519, 7.457], [8.439, 3.782, 7.003], [8.57, 1.195, 1.738], [4.561, 10.085, 7.471], [1.258, 1.848, 5.326], [7.036, 4.745, 5.167], [7.331, 2.615, 3.352], [6.997, 9.453, 8.569], [9.075, 9.053, 4.541], [6.264, 2.105, 6.737], [1.255, 9.895, 4.51], [9.663, 9.597, 10.175], [8.39, 2.055, 8.725], [5.517, 7.188, 7.266], [7.11, 7.935, 0.025], [2.627, 8.46, 3.043], [5.157, 2.296, 9.454], [8.044, 5.799, 8.638], [6.574, 9.428, 5.867], [4.618, 3.588, 3.529], [2.195, 10.422, 6.895], [1.127, 8.64, 9.015], [3.616, 1.829, 6.99], [3.757, 6.226, 2.956], [6.271, 10.359, 0.241], [8.608, 6.972, 3.273], [9.454, 8.398, 7.947], [8.934, 6.117, 6.179], [4.91, 4.399, 8.106], [4.939, 8.659, 9.588], [6.735, 10.551, 3.677], [4.026, 0.134, 5.127], [1.7, 7.455, 5.174], [3.91, 3.927, 0.754], [0.283, 7.933, 3.212], [9.003, 9.153, 2.04], [7.025, 4.152, 10.161], [1.087, 4.974, 1.083], [0.025, 2.357, 3.413], [0.777, 0.04, 2.117], [5.351, 1.665, 1.643], [9.17, 4.174, 1.984], [3.229, 0.613, 0.135], [9.409, 4.107, 4.753], [0.901, 4.544, 6.441], [8.768, 6.091, 0.582], [3.832, 5.368, 5.624], [2.522, 1.833, 2.485], [0.269, 6.049, 8.488], [4.484, 8.096, 1.519]], "P": [[8.442, 4.746, 5.748], [4.009, 7.699, 2.881], [1.456, 8.473, 4.096], [9.292, 8.31, 3.236], [3.611, 0.342, 6.622], [6.403, 9.094, 9.926], [10.316, 9.306, 8.835]]}}, "run_times": ["melt and quench on the learned potential PET-MAD-S 1.6 (with VASP's single points, to correct its pressure), 6 runs (97 to 103 atoms): 2,834 to 7,873 s each on 4 vCPUs (AMD EPYC, Intel Xeon).", "r²SCAN+rVV10 relaxation in VASP, 6 runs (97 to 103 atoms): 193 to 383 s each on 16 vCPUs (AMD EPYC, Intel Xeon).", "r²SCAN response to a field in VASP, 4 runs (97 to 103 atoms): 511 to 1,259 s each on 16 vCPUs (AMD EPYC, Intel Xeon).", "r²SCAN+rVV10 force constants in VASP, 4 runs (97 to 103 atoms): 395 to 609 s each on 16 vCPUs (AMD EPYC, Intel Xeon).", "r²SCAN+rVV10 elastic constants in VASP, 6 runs (97 to 103 atoms): 557 to 1,097 s each on 16 vCPUs (AMD EPYC, Intel Xeon).", "HSE06 levels in VASP, 4 runs (97 to 103 atoms): 78 to 108 s each on 16 vCPUs (AMD EPYC).", "r²SCAN optical spectrum in VASP, 4 runs (97 to 103 atoms): 278 to 554 s each on 16 vCPUs (AMD EPYC, Intel Xeon)."]}